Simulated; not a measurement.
{"formula": "Sm4GaSbS9", "space_group": "Aea2", "property": "relaxed structure and ground state", "method": {"name": "rVV10", "program": "VASP 6.6.1", "in_general": "The crystal is relaxed with density functional theory in VASP, a plane-wave PAW code, using rVV10, a nonlocal van der Waals functional, with spin. DFT starts from a learned potential's guess (PET-MAD or PET-OMat) where that lies near the starting structure, and from the starting structure too where the guess goes far. A few collinear magnetic orders are tried wherever a moment survives, and the relaxation keeps the starting symmetry unless such an order lowers it. All this is at 0 K, for perfectly ordered crystals, without zero-point energy, spin–orbit coupling or a Hubbard U. VASP gives the energies, forces and stresses, and our own optimiser moves the atoms and the cell, with the stress corrected for the finite cutoff.", "caveats": ["Sm's empty 4f level may really lie below the conduction band, and narrow the gap.", "Holding 4f in the core can leave false steps in formation energy against La and Lu, which keep it in the valence. We haven't measured them in rVV10. A frozen 4f shell overstates the lanthanides' contraction. In our r²SCAN tests against measured cells, insulators' volumes were typically 2% too large with Pr or Nd and 1 to 2% too small with Dy to Tm, against 0.5% too large with Y, La or Lu.", "Our PAW files hold the 4f electrons of Sm in the core, as those of a trivalent ion, so its 4f moments and levels are left out unless a method treats that shell by name."]}, "notes": ["Sm is calculated as trivalent, with its 4f electrons held in the core, so their moment and levels are left out."], "structure": {"cell": {"a": 13.827, "b": 14.187, "c": 14.373}, "sites": [["Sm", "8b", 0.1005, 0.1721, 0], ["Sm", "8b", 0.103, 0.1104, 0.4486], ["Sm", "8b", 0.1836, 0.1658, 0.7173], ["Sm", "8b", 0.1858, 0.391, 0.4892], ["Ga", "8b", 0.091, 0.3954, 0.2258], ["Sb", "8b", 0.1136, 0.4211, 0.7589], ["S", "4a", 0, 0, 0.0057], ["S", "4a", 0, 0, 0.6331], ["S", "8b", 0.0086, 0.1945, 0.8198], ["S", "8b", 0.0684, 0.2535, 0.5753], ["S", "8b", 0.081, 0.0945, 0.2498], ["S", "8b", 0.1006, 0.4091, 0.9327], ["S", "8b", 0.1896, 0.3026, 0.1314], ["S", "8b", 0.1971, 0.4876, 0.3133], ["S", "8b", 0.2447, 0.2331, 0.3844], ["S", "8b", 0.248, 0.0573, 0.0695]], "relaxed_in": "rVV10", "starting_structure": "a measured one from the Crystallography Open Database", "before_relaxation": {"space_group": "Aea2", "cell": {"a": 13.64, "b": 13.983, "c": 14.166}, "sites": [["Sm", "8b", 0.101, 0.1722, 0], ["Sm", "8b", 0.1038, 0.1119, 0.4441], ["Sm", "8b", 0.1811, 0.1655, 0.7157], ["Sm", "8b", 0.1855, 0.391, 0.4881], ["Ga", "8b", 0.0925, 0.395, 0.2263], ["Sb", "8b", 0.1131, 0.421, 0.7585], ["S", "4a", 0, 0, 0.0058], ["S", "4a", 0, 0, 0.6374], ["S", "8b", 0.0054, 0.195, 0.8206], ["S", "8b", 0.068, 0.2527, 0.5737], ["S", "8b", 0.0819, 0.0933, 0.2454], ["S", "8b", 0.0998, 0.4109, 0.9306], ["S", "8b", 0.1901, 0.3033, 0.1315], ["S", "8b", 0.1982, 0.4878, 0.3125], ["S", "8b", 0.2464, 0.2344, 0.3826], ["S", "8b", 0.2498, 0.0571, 0.0682]]}}, "values": {"volume_Å3_per_atom": 23.49, "density_g_per_cm3": 5.1, "formation_energy_eV_per_atom": -1.634, "band_gap_eV": 2.1, "least_direct_gap_eV": 2.15, "magnetic_order_without_4f_moments": "none"}, "measured": ["Measured at an unlisted temperature: a = 13.640 Å, b = 13.983 Å and c = 14.166 Å (Chen et al., Journal of the American Chemical Society, 2011; COD 4105840). The relaxed volume is 4.3% larger. In the measured cell, the relaxed fractional coordinates put every atom within 0.08 Å of its measured place."], "notes_on_the_results": {"notes": ["Relaxed Sm₄GaSbS₉: space group Aea2, 60 atoms in the primitive cell, 23.49 Å³ per atom, 5.10 g/cm³", "Neighbours: Sm1 has 7 S (6 at 2.78 to 2.92 and 1 at 3.50 Å) [1 more S at 3.76 Å]. Sm2 and Sm3 have 8 S (6 at 2.77 to 2.89 and 2 at 3.39 to 3.67 Å) [more S from 3.80 Å]. Sm4 has 7 S at 2.76 to 3.07 Å [1 more S at 3.82 Å]. Ga has 4 S (1 at 2.31, 2 at 2.33 and 1 at 2.36 Å) [GaS₄ tetrahedron, angles 105 to 112°]. Sb has 4 S at 2.50 to 2.89 Å [SbS₄, all to one side, with angles of 80 to 160°]. S1 has 4 Sm (2 at 2.81 and 2 at 3.01 Å). S2 has 2 Ga at 2.36 Å (111° apart) and 4 Sm (2 at 3.39 and 2 at 3.67 Å). S3 has 1 Ga at 2.31 Å and 3 Sm (1 at 2.86, 1 at 2.90 and 1 at 3.67 Å). S4 and S9 have 4 Sm at 2.77 to 2.87 Å. S5 has 2 Sb at 2.50 and 2.70 Å and 2 Sm at 2.88 and 3.44 Å. S6 has 1 Sb at 2.51 Å and 4 Sm (3 at 2.84 to 3.07 and 1 at 3.50 Å). S7 has 1 Ga at 2.33 Å and 3 Sm (1 at 2.89, 1 at 2.92 and 1 at 2.95 Å). S8 has 1 Ga at 2.33 Å, 2 Sm at 2.88 and 2.89 Å and 1 Sb at 2.89 Å. S10 has 4 Sm (1 at 2.76, 1 at 2.79 and 2 at 2.80 Å). The shortest Sm–Sb distance is 3.80 Å, Sb–Sb 3.86 Å, Ga–Ga 3.89 Å and Sm–Ga 3.90 Å.", "Formation energy: −1.634 eV per atom, from rhombohedral Sm (space group R-3m), α-Ga (space group Cmce), rhombohedral Sb (space group R-3m) and orthorhombic S₈ (space group Fddd).", "Holding 4f in the core can leave false steps in formation energy against La and Lu, which keep it in the valence. We haven't measured them in rVV10. A frozen 4f shell overstates the lanthanides' contraction. In our r²SCAN tests against measured cells, insulators' volumes were typically 2% too large with Pr or Nd and 1 to 2% too small with Dy to Tm, against 0.5% too large with Y, La or Lu. Sm's empty 4f level may really lie below the conduction band, and narrow the gap.", "Magnetism: no moments survive from a start with parallel spins. Sm's 4f moment is left out, since its 4f electrons are held in the core.", "Band gap (rVV10): 2.10 eV, indirect, from a point near k = (0.33, 0, 0) to the zone-boundary point k = (0, 0, 1). The least direct gap is 2.15 eV, at the zone-boundary point k = (0, 0, 1). Here k is in the reciprocal axes of the conventional cell."]}, "run_times": {"this_calculation": ["The learned potential PET-OMat, first guess at the structure, which DFT may not use (60 atoms): 10 s on 4 vCPUs (AMD EPYC).", "VASP, rVV10 single point, 2 runs (60 atoms): 7.5 min (4 k-points, spin-polarised, light settings) and 12 min (3×3×3 k-mesh) on 32 vCPUs (AMD EPYC).", "The learned potential PET-OMat, finite-difference Hessian to precondition DFT's relaxation (60 atoms): 19 s on 4 vCPUs (AMD EPYC).", "VASP, rVV10 relaxation (60 atoms, 4 k-points, 4 steps): 19 min on 32 vCPUs (AMD EPYC).", "VASP, rVV10 single point with band energies (60 atoms, 8 k-points, bands at 73 k-points): 1.7 h on 32 vCPUs (AMD EPYC).", "Together these used 74 vCPU-hours."]}}